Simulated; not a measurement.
{"formula": "Bi3AuO7", "space_group": "C222_1", "property": "electric field gradients and quadrupole couplings", "method": {"name": "r²SCAN", "program": "dft", "known_error": "These runs use's own PAW data, which differ from the ground state's."}, "notes": ["Spin–orbit coupling is left out, which can move the gradients at and beside Bi and Au. In our tests it moved some heavy elements' by next to nothing, and Bi's in Bi₂Se₃ by over half.", "At Au, O1, O2, O3, O4 and O5, a coarser mesh of k-points may change the gradient by up to a quarter, or by 0.04 × 10²¹ V/m² where it is small."], "caution": "Some of these results are doubtful; see the notes after them.", "values": {"sites": {"Bi1": {"Vzz_1e21_V_per_m2": 19.8, "asymmetry": 0.71, "Vzz_axis": "along a", "isotope": "209Bi", "quadrupole_coupling_size_MHz": 202, "highest_NQR_line_MHz": 32.2}, "Bi2": {"Vzz_1e21_V_per_m2": -18.7, "asymmetry": 0.32, "Vzz_axis": "towards a neighbouring O", "isotope": "209Bi", "quadrupole_coupling_size_MHz": 191, "highest_NQR_line_MHz": 31.6}, "Au": {"Vzz_1e21_V_per_m2": 9.73, "asymmetry": 0.17, "isotope": "197Au", "quadrupole_coupling_size_MHz": 129, "highest_NQR_line_MHz": 64.6}, "O1": {"Vzz_1e21_V_per_m2": 1.26, "asymmetry": 0.64, "isotope": "17O", "quadrupole_coupling_size_MHz": 0.779, "highest_NQR_line_MHz": 0.219}, "O2": {"Vzz_1e21_V_per_m2": 16.4, "asymmetry": 0.81, "isotope": "17O", "quadrupole_coupling_size_MHz": 10.1, "highest_NQR_line_MHz": 2.76}, "O3": {"Vzz_1e21_V_per_m2": -1.57, "asymmetry": 0.29, "isotope": "17O", "quadrupole_coupling_size_MHz": 0.971, "highest_NQR_line_MHz": 0.287}, "O4": {"Vzz_1e21_V_per_m2": 15.0, "asymmetry": 0.44, "isotope": "17O", "quadrupole_coupling_size_MHz": 9.29, "highest_NQR_line_MHz": 2.69}, "O5": {"Vzz_1e21_V_per_m2": 11.7, "asymmetry": 0.42, "isotope": "17O", "quadrupole_coupling_size_MHz": 7.23, "highest_NQR_line_MHz": 2.1}}}, "structure": {"cell": {"a": 7.748, "b": 10.777, "c": 7.649}, "sites": [["Bi", "4a", 0.0244, 0, 0], ["Bi", "8c", 0.2355, 0.2622, 0.7549], ["Au", "4a", 0.498, 0, 0], ["O", "4b", 0, 0.1332, 0.25], ["O", "4b", 0, 0.569, 0.25], ["O", "4b", 0, 0.8616, 0.25], ["O", "8c", 0.1856, 0.3726, 0.035], ["O", "8c", 0.202, 0.3795, 0.4679]], "relaxed_in": "r²SCAN", "starting_structure": "a calculated one from the Alexandria database"}, "ground_state": {"method": "r²SCAN", "program": "dft", "energy_above_hull_meV_per_atom": 115, "magnetic_order": "none"}, "notes_on_the_results": {"notes": ["The gradients are for atoms at rest. Vzz is the tensor's principal value of largest size. A coupling is the size of eQVzz/h, for the isotope's tabulated quadrupole moment Q (Stone, IAEA, INDC(NDS)-0833, 2021, and for Bi arXiv:2503.19488). A site's number counts its element's sites in the structure's order.", "By Löwdin's projections in the DFT code, Bi1's p orbital along the axis of Vzz holds 0.50 electrons, and the two across it 0.53 each on average; Bi2's p orbital along the axis of Vzz holds 0.55 electrons, and the two across it 0.52 each on average. These counts move charge from anions to cations, so they compare only between sites with like neighbours, and to about 0.03 electron. In our tests an imbalance of under 0.2 electron followed the gradient poorly.", "The gradient at Au is less sure than the known error says. Those of linear gold(I) were 11 to 38% too small, and those of square-planar gold(III) up to 1.9 mm/s off, most of all where the measured one is near zero.", "Where the asymmetry is near 1, Vzz's sign and axis say little.", "The remaining notes are on the crystal's structure and ground state.", "The ground state's bands, in r²SCAN, touch or overlap only slightly, and that functional can close a real gap."]}, "run_times": {"this_property": ["r²SCAN single point with electric field gradients (22 atoms, 576 k-points): 2.5 min on 4 vCPUs (Intel Xeon).", "r²SCAN single point with electric field gradients on a coarser k-mesh as a check (22 atoms, 300 k-points): 2.1 min on 4 vCPUs (Intel Xeon).", "r²SCAN single point (22 atoms, 300 k-points): 21 s on 16 vCPUs (AMD EPYC).", "Together these used 24 vCPU-minutes."]}}